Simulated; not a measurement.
{"material": "I4/mmm In(110) on P31c Si₃N₄(10-10)", "family": "metals on semiconductors and insulators", "design": {"substrate": "Si3N4 P31c", "film": "In", "fit": 1}, "method": "One abrupt interface between two stoichiometric slabs in vacuum, at 0 K, with the film strained to the substrate. Indices are on the axes of each space group's standard setting. Each crystal was relaxed beforehand in r²SCAN+rVV10 in VASP. The learned potential PET-MAD ranked its faces and endings, and with D3 chose the arrangement, and but for magnetic metals and some other magnets set the film's thinning and inner displacements and each slab's far face, which DFT holds as they are. r²SCAN+rVV10 in our DFT code (PAW, 480 eV, dipole correction) relaxed up to 6 Å on each side of the interface, and the same atoms of each slab alone, for up to three pairs of endings. The values are those of the pair with the highest work of separation less the cost of its two cuts, which is the potential's less what the bare slabs gain in DFT. Band edges are those of the unstrained bulk crystals in HSE06, plus any spin–orbit shift from r²SCAN in VASP, lined up by the atoms' potentials in each slab's middle, and followed to the interface along any field there.", "check_against_measurements": {"summary": "The barriers were compared with published measurements on 249 pairs, whatever face was measured and with a pair's two barriers related by its measured gap, and were 0.45 eV off for electrons and 0.53 for holes (root mean square), with the largest misses on wide gaps. Their differences between two substrates under one metal beat predicting none, though for electrons only narrowly without the gaps of over 5 eV, but those between two metals on one substrate didn't: they were 0.44 eV off against 0.38, though 70% of those measured at 0.2 eV or more had the right sign. The works were compared with those of 62 pairs, mostly from liquid drops on ceramics or glass and then raised by 28% (the median by which the solid metals' calculated surface energies exceed their liquids' measured surface tensions), and were 0.76 J/m² too high on average, most of all on nitrides, SiC and diamond, and their differences were worse than predicting none (1.04 against 0.54 J/m²). The dipole is unchecked. Where two metals' barriers were calculated to differ by 0.65 eV or more, the measured difference was typically a third of that, so a ranking of metals is the calculation's, and may not hold in real contacts. The 25 electron barriers that were calculated at 0.6 eV or less, with 1.5 eV or more for holes, were 0.5 eV too low on average. About a fifth of the library was added after this comparison: most of its magnets, ordered alloys and semimetals, every crystal of over 24 atoms, and those with Pr, Nd or a noble gas. Eleven electron barriers with those metals, seven of them Cr's, were then 0.77 eV off, or 0.43 without Cr on BN, which was 2.2 eV too low. Three more were stopped unfinished.", "properties": {"electron barrier": {"bar": "missed, with an error in a change of substrate of 0.63 eV, against a bar of 0.40 and 1.31 for predicting no change", "least_change_taken_as_resolved": "0.65 eV"}, "hole barrier": {"bar": "missed, with an error in a change of substrate of 0.80 eV, against a bar of 0.40 and 1.71 for predicting no change", "least_change_taken_as_resolved": "0.8 eV"}}, "failed": {"a barrier's change between two metals on one substrate": "an error of 0.44 eV, against a bar of 0.40 and 0.38 for predicting no change", "work of separation": "an error in a change of 1.04 J/m², against a bar of 0.45 and 0.54 for predicting no change"}}, "warnings": ["Only those faces of Si₃N₄ that have small cells were tried, so it may have one of lower energy.", "Nothing tests how far the two crystals would react in time, or whether this interface could be grown. Other faces, endings or oxygen contents can give very different values."], "caution": "Some of these results are doubtful; see the notes after them.", "substrate": {"formula": "Si3N4", "space_group": "P31c", "face": "(10-10)", "cells_in_the_ending": 1, "outer_planes_before_relaxing": "Si, SiN at 0.7 Å, N₄ at 1.2 Å, Si at 1.7 Å (the cut goes through a plane of Si₂, and leaves it partly filled, with Si)", "on_the_relaxed_bare_face": "each element's outermost atom lies at a depth of 0.0 Å for Si and 0.1 Å for N", "hse06_gap_eV": 6.14, "r2scan_rvv10_gap_without_spin_orbit_coupling_eV": 5.31, "spin_orbit_coupling_included": false, "bare_ionisation_energy_eV": 6.67, "bare_electron_affinity_eV": 0.53}, "film": {"formula": "In", "space_group": "I4/mmm", "face": "(110)", "cells_in_the_ending": 1, "outer_planes_before_relaxing": "In, In at 2.3 Å", "note": "The lattice lengths are the unstrained crystal's, and the bare levels the strained film's.", "bare_work_function_eV": 4.11}, "fit": "12 cells of In(110) on 3 of Si₃N₄(10-10), with [001] along [1-213], in 130.4 Å² and 312 atoms; the film is strained by +1.6% and −3.1% in the plane and +1.8% along its normal", "values": {"electron_barrier_eV": 4.3, "hole_barrier_eV": 1.84, "work_of_separation_J_per_m2": 1.64, "shortest_distance_across_A": 2.09, "interface_dipole_eV": -0.71}, "standard_errors": {}, "definitions": {"electron_barrier_eV": "The substrate's conduction edge less the Fermi level.", "hole_barrier_eV": "The Fermi level less the substrate's valence edge.", "work_of_separation_J_per_m2": "The energy to part the interface into two relaxed slabs, with the film still strained.", "shortest_distance_across_A": "The shortest distance between an atom of the substrate and one of the film.", "interface_dipole_eV": "How far joining raises the film's levels against the substrate's, from where a common vacuum level puts them."}, "search": ["the learned potential PET-MAD, with D3's dispersion, relaxed 32 placings of 2 pairs of endings, and has a work of separation of 1.69 J/m² for this one", "Si₃N₄ ends, before relaxing and in one cell of its face, in Si, SiN at 0.7 Å, N₄ at 1.2 Å, Si at 1.7 Å (the cut goes through a plane of Si₂, and leaves it partly filled, with Si)"], "other_endings": ["in the same DFT with Si₃N₄ ending in N₂, Si₂N at 0.5 Å, Si at 1.1 Å, Si at 1.7 Å (the cut goes through a plane of N₄, and leaves it partly filled, with N₂), which ranks 0.34 J/m² behind: electron barrier 3.73 eV, hole barrier 2.42 eV, dipole −1.89 eV and work of separation 1.53 J/m², with a bare ionisation energy of 8.42 eV for Si₃N₄ and In–N nearest across (its joined cell's furthest atom, of In, moved 2.05 Å; less sure, for a rearranged joined cell, a rearranged bare slab, the start of a reaction or of mixing and a slab that may have changed form)"], "bonding": "shortest distance across 2.09 Å (In–N, the film's atom first); contacts within 1.17 times their covalent radii and 0.7 Å of both atoms' shortest: In–N 5.4 per nm² at 2.09–2.44 Å, In–Si 4.6 per nm² at 2.61–2.68 Å", "structure": {"cell_A": [[5.614, 7.744, 0.0], [-11.227, 7.744, 0.0], [0.0, 0.0, 44.8]], "symbols": "Si Si N N N N N Si Si Si Si N N N N N N Si Si Si Si N N N N N Si Si Si Si N N N N N Si Si Si Si N N N N N N Si Si Si Si N N N N N Si Si Si Si N N N N N Si Si Si Si N N N N N N Si Si Si Si N N N N N Si Si Si Si N N N N N Si Si Si Si N N N N N N Si Si Si Si N N N N N Si Si Si Si N N N N N Si Si Si Si N N N N N N Si Si Si Si N N N N N Si Si Si Si N N N N N Si Si Si Si N N N N N N Si Si Si Si N N N N N Si Si Si Si N N N N N Si Si Si Si N N N N N N Si Si Si Si N N N N N Si Si Si Si N N N N N Si Si Si Si N N N N N N Si Si Si Si N N N N N Si Si Si Si N N N N N Si Si Si Si N N N N N N Si Si Si Si N N N N N Si Si In In In In In In In In In In In In In In In In In In In In In In In In In In In In In In In In In In In In In In In In In In In In In In In In In In In In In In In In In In In In", "substrate_atoms": 252, "positions_from_the_learned_potential_A": [[-0.04, 8.5, 7.0], [-2.97, 10.08, 7.63], [-4.02, 8.8, 7.14], [-1.34, 9.38, 7.47], [-3.43, 11.58, 7.28], [-5.53, 14.63, 7.49], [-8.28, 6.31, 7.85], [-9.55, 7.31, 8.1], [-6.77, 6.42, 8.61], [-1.21, 9.33, 9.29], [-2.96, 12.46, 8.59], [-6.88, 4.86, 9.29], [-2.72, 10.05, 9.44], [-9.64, 7.73, 9.77], [-6.77, 7.7, 9.79], [-5.45, 10.17, 9.78], [-4.15, 12.72, 9.91], [-5.64, 4.11, 10.22], [-4.01, 9.36, 10.31], [-4.0, 14.16, 10.86], [-6.79, 7.4, 11.46], [-5.39, 14.25, 11.88], [-8.21, 6.5, 11.86], [-0.32, 11.62, 11.95], [-4.08, 9.43, 12.03], [-1.28, 8.9, 12.33], [-0.0, 10.05, 12.6], [-5.61, 5.22, 12.99], [-2.81, 9.09, 13.15], [-8.42, 6.17, 13.54], [-4.08, 12.77, 13.81], [-6.89, 5.56, 14.11], [-8.74, 7.74, 14.19], [-5.4, 10.41, 14.29], [-2.59, 10.37, 14.31], [-3.97, 11.3, 14.72], [-1.17, 10.3, 15.3], [-6.78, 5.5, 15.84], [-2.81, 7.97, 15.87], [-1.28, 8.77, 16.12], [-8.2, 6.32, 16.4], [-3.97, 11.62, 16.42], [-1.16, 11.62, 16.42], [-5.4, 14.07, 16.44], [-4.08, 8.77, 16.73], [-0.0, 7.97, 16.97], [-3.97, 13.24, 17.0], [-3.97, 10.3, 17.54], [-1.17, 11.3, 18.12], [-5.4, 10.37, 18.54], [-2.59, 10.41, 18.56], [-0.32, 7.74, 18.66], [-4.08, 13.3, 18.73], [-6.89, 5.03, 19.04], [-5.61, 6.17, 19.31], [-0.0, 9.09, 19.69], [-2.81, 12.97, 19.86], [-2.81, 10.05, 20.24], [-4.08, 8.9, 20.51], [-1.27, 9.45, 20.8], [-3.12, 11.62, 20.91], [-5.39, 14.25, 20.99], [-8.19, 6.5, 21.01], [-9.58, 7.42, 21.4], [-6.76, 6.43, 22.01], [-1.16, 9.41, 22.52], [-2.79, 11.85, 22.61], [-6.88, 4.92, 22.89], [-2.59, 10.2, 23.11], [-3.97, 7.75, 23.1], [-1.15, 7.79, 23.07], [-5.4, 10.25, 23.16], [-4.03, 12.64, 23.54], [-5.6, 4.11, 23.79], [-3.99, 9.37, 23.66], [-3.97, 14.22, 24.27], [-6.74, 7.43, 24.76], [-5.38, 14.25, 25.18], [-8.29, 6.89, 25.35], [-0.31, 11.51, 25.45], [-4.09, 9.34, 25.42], [-1.3, 8.82, 25.79], [-0.03, 9.95, 26.03], [-2.92, 8.34, 26.23], [-5.66, 8.5, 7.0], [-8.59, 10.08, 7.63], [-9.63, 8.8, 7.14], [-6.95, 9.38, 7.47], [2.19, 3.83, 7.28], [0.08, 6.88, 7.49], [2.95, 6.31, 7.85], [1.68, 7.31, 8.1], [4.45, 6.42, 8.61], [-6.82, 9.33, 9.29], [2.66, 4.72, 8.59], [-6.88, 12.6, 9.29], [-8.33, 10.05, 9.44], [1.59, 7.73, 9.77], [4.46, 7.7, 9.79], [0.17, 2.43, 9.78], [1.47, 4.97, 9.91], [-5.64, 11.85, 10.22], [-9.63, 9.36, 10.31], [1.62, 6.41, 10.86], [4.44, 7.4, 11.46], [0.22, 6.51, 11.88], [3.02, 6.5, 11.86], [-5.93, 11.62, 11.95], [-9.7, 9.43, 12.03], [-6.89, 8.9, 12.33], [-5.61, 10.05, 12.6], [-5.61, 12.97, 12.99], [-8.42, 9.09, 13.15], [2.81, 6.17, 13.54], [1.53, 5.03, 13.81], [-6.89, 13.3, 14.11], [2.49, 7.74, 14.19], [0.22, 2.66, 14.29], [-8.2, 10.37, 14.31], [1.64, 3.56, 14.72], [-6.78, 10.3, 15.3], [-6.78, 13.24, 15.84], [-8.42, 7.97, 15.87], [-6.89, 8.77, 16.12], [3.02, 6.32, 16.4], [1.64, 3.87, 16.42], [-6.78, 11.62, 16.42], [0.22, 6.32, 16.44], [-9.7, 8.77, 16.73], [-5.61, 7.97, 16.97], [1.64, 5.5, 17.0], [1.64, 2.56, 17.54], [-6.78, 11.3, 18.12], [0.22, 2.63, 18.54], [-8.2, 10.41, 18.56], [-5.93, 7.74, 18.66], [1.53, 5.56, 18.73], [-6.89, 12.77, 19.04], [-5.61, 13.92, 19.31], [-5.61, 9.09, 19.69], [2.81, 5.22, 19.86], [-8.42, 10.05, 20.24], [-9.7, 8.9, 20.51], [-6.89, 9.45, 20.81], [2.49, 3.88, 20.91], [0.23, 6.52, 20.99], [3.03, 6.49, 21.02], [1.65, 7.42, 21.42], [4.46, 6.41, 22.01], [-6.77, 9.4, 22.54], [2.82, 4.09, 22.6], [-6.88, 12.66, 22.91], [-8.2, 10.19, 23.12], [-9.59, 7.74, 23.08], [-6.76, 7.77, 23.07], [0.22, 2.47, 23.1], [1.57, 4.87, 23.52], [-5.59, 11.87, 23.81], [-9.62, 9.37, 23.64], [1.58, 6.44, 24.27], [4.49, 7.35, 24.77], [0.16, 6.49, 25.18], [2.92, 6.76, 25.34], [-5.95, 11.56, 25.52], [-9.76, 9.36, 25.39], [-6.89, 8.89, 25.71], [-5.59, 9.96, 26.03], [-8.51, 8.46, 26.18], [-0.04, 0.75, 7.0], [-2.97, 2.34, 7.63], [1.6, 8.8, 7.14], [-1.34, 1.63, 7.47], [-3.43, 3.83, 7.28], [-5.53, 6.88, 7.49], [-2.66, 6.31, 7.85], [-3.93, 7.31, 8.1], [-1.16, 6.42, 8.61], [-1.21, 1.58, 9.29], [-2.96, 4.72, 8.59], [-1.27, 4.86, 9.29], [-2.72, 2.3, 9.44], [-4.03, 7.73, 9.77], [-1.15, 7.7, 9.79], [0.17, 10.17, 9.78], [-4.15, 4.97, 9.91], [-0.03, 4.11, 10.22], [1.6, 9.36, 10.31], [-4.0, 6.41, 10.86], [-1.17, 7.4, 11.46], [-5.39, 6.51, 11.88], [-2.6, 6.5, 11.86], [-0.32, 3.87, 11.95], [1.53, 9.43, 12.03], [-1.28, 1.16, 12.33], [-0.0, 2.3, 12.6], [-0.0, 5.22, 12.99], [2.81, 9.09, 13.15], [-2.81, 6.17, 13.54], [-4.08, 5.03, 13.81], [-1.28, 5.56, 14.11], [-3.12, 7.74, 14.19], [0.22, 10.41, 14.29], [-2.59, 2.63, 14.31], [-3.97, 3.56, 14.72], [-1.17, 2.56, 15.3], [-1.17, 5.5, 15.84], [2.81, 7.97, 15.87], [-1.28, 1.03, 16.12], [-2.59, 6.32, 16.4], [-3.97, 3.87, 16.42], [-1.16, 3.87, 16.42], [-5.4, 6.32, 16.44], [1.53, 8.77, 16.73], [-0.0, 0.22, 16.97], [-3.97, 5.5, 17.0], [1.64, 10.3, 17.54], [-1.17, 3.56, 18.12], [0.22, 10.37, 18.54], [-2.59, 2.66, 18.56], [5.3, 7.74, 18.66], [-4.08, 5.56, 18.73], [-1.28, 5.03, 19.04], [-0.0, 6.17, 19.31], [-0.0, 1.35, 19.69], [-2.81, 5.22, 19.86], [-2.81, 2.3, 20.24], [1.53, 8.9, 20.51], [-1.28, 1.68, 20.81], [-3.13, 3.88, 20.9], [-5.38, 6.52, 20.99], [-2.58, 6.5, 21.0], [-3.96, 7.43, 21.42], [-1.16, 6.43, 22.0], [-1.17, 1.63, 22.54], [-2.8, 4.1, 22.59], [-1.28, 4.92, 22.87], [-2.59, 2.44, 23.11], [1.64, 7.73, 23.1], [4.45, 7.74, 23.09], [0.22, 10.24, 23.12], [-4.05, 4.89, 23.5], [-0.01, 4.09, 23.75], [1.61, 9.37, 23.66], [-3.99, 6.44, 24.27], [-1.13, 7.44, 24.75], [-5.41, 6.53, 25.17], [-2.65, 6.8, 25.32], [-0.4, 3.73, 25.38], [1.47, 9.3, 25.4], [-1.31, 1.04, 25.7], [-0.07, 2.19, 25.97], [2.69, 8.37, 26.18], [-3.89, 3.59, 37.8], [-5.76, 4.87, 35.43], [-3.89, 3.59, 33.08], [-5.75, 4.55, 30.77], [-3.06, 4.34, 28.35], [-4.36, 6.81, 37.8], [-6.23, 8.1, 35.43], [-4.36, 6.82, 33.08], [-6.27, 7.54, 30.52], [-5.76, 5.32, 26.9], [-1.08, 7.46, 37.8], [-2.96, 8.74, 35.43], [-1.08, 7.46, 33.08], [-2.39, 9.15, 30.44], [-3.79, 7.29, 28.52], [-1.55, 10.69, 37.8], [-3.42, 11.97, 35.43], [-1.55, 10.69, 33.08], [-3.69, 11.88, 30.81], [0.17, 10.21, 28.66], [-7.63, 6.17, 37.8], [-9.5, 7.45, 35.43], [-7.63, 6.17, 33.08], [-10.34, 7.29, 30.58], [-2.57, 13.25, 28.51], [-8.1, 9.4, 37.8], [1.25, 2.94, 35.43], [-8.1, 9.4, 33.08], [1.36, 3.1, 30.86], [-8.47, 8.73, 28.82], [-4.83, 10.04, 37.8], [-6.7, 11.33, 35.43], [-4.83, 10.04, 33.08], [-6.82, 11.16, 30.88], [-5.35, 9.93, 28.7], [-5.29, 13.27, 37.8], [4.06, 6.81, 35.43], [-5.3, 13.27, 33.08], [-6.92, 13.51, 29.22], [-5.07, 13.05, 26.96], [-0.15, 1.01, 37.8], [-2.02, 2.29, 35.43], [-0.15, 1.01, 33.08], [-2.2, 2.38, 30.79], [-0.21, 2.09, 28.6], [-0.62, 4.23, 37.8], [-2.49, 5.52, 35.43], [-0.62, 4.23, 33.08], [-2.36, 5.83, 30.86], [-0.7, 5.28, 26.76], [2.66, 4.88, 37.8], [0.79, 6.16, 35.43], [2.66, 4.88, 33.08], [0.51, 5.51, 29.35], [3.04, 4.42, 26.51], [2.19, 8.11, 37.8], [0.32, 9.39, 35.43], [2.19, 8.11, 33.08], [0.49, 8.13, 30.69], [2.61, 7.98, 28.72]], "relaxed_positions_A": [[-0.04, 8.5, 7.0], [-2.97, 10.08, 7.63], [-4.02, 8.8, 7.14], [-1.34, 9.38, 7.47], [-3.43, 11.58, 7.28], [-5.53, 14.63, 7.49], [-8.28, 6.31, 7.85], [-9.55, 7.31, 8.1], [-6.77, 6.42, 8.61], [-1.21, 9.33, 9.29], [-2.96, 12.46, 8.59], [-6.88, 4.86, 9.29], [-2.72, 10.05, 9.44], [-9.64, 7.73, 9.77], [-6.77, 7.7, 9.79], [-5.45, 10.17, 9.78], [-4.15, 12.72, 9.91], [-5.64, 4.11, 10.22], [-4.01, 9.36, 10.31], [-4.0, 14.16, 10.86], [-6.79, 7.4, 11.46], [-5.39, 14.25, 11.88], [-8.21, 6.5, 11.86], [-0.32, 11.62, 11.95], [-4.08, 9.43, 12.03], [-1.28, 8.9, 12.33], [-0.0, 10.05, 12.6], [-5.61, 5.22, 12.99], [-2.81, 9.09, 13.15], [-8.42, 6.17, 13.54], [-4.08, 12.77, 13.81], [-6.89, 5.56, 14.11], [-8.74, 7.74, 14.19], [-5.4, 10.41, 14.29], [-2.59, 10.37, 14.31], [-3.97, 11.3, 14.72], [-1.17, 10.3, 15.3], [-6.78, 5.5, 15.84], [-2.81, 7.97, 15.87], [-1.28, 8.77, 16.12], [-8.2, 6.32, 16.4], [-3.97, 11.62, 16.42], [-1.16, 11.62, 16.42], [-5.4, 14.07, 16.44], [-4.08, 8.77, 16.73], [-0.0, 7.97, 16.97], [-3.97, 13.24, 17.0], [-3.97, 10.3, 17.54], [-1.17, 11.3, 18.12], [-5.4, 10.37, 18.54], [-2.59, 10.41, 18.56], [-0.32, 7.74, 18.66], [-4.08, 13.3, 18.73], [-6.89, 5.03, 19.04], [-5.61, 6.17, 19.31], [-0.0, 9.09, 19.69], [-2.81, 12.97, 19.86], [-2.81, 10.05, 20.24], [-4.08, 8.9, 20.51], [-1.27, 9.45, 20.81], [-3.11, 11.62, 20.92], [-5.38, 14.25, 20.99], [-8.19, 6.49, 21.02], [-9.58, 7.42, 21.41], [-6.76, 6.43, 22.02], [-1.16, 9.41, 22.54], [-2.79, 11.85, 22.61], [-6.88, 4.93, 22.91], [-2.59, 10.2, 23.12], [-3.97, 7.75, 23.11], [-1.15, 7.78, 23.08], [-5.39, 10.25, 23.17], [-4.03, 12.65, 23.54], [-5.6, 4.11, 23.81], [-3.99, 9.37, 23.67], [-3.96, 14.23, 24.29], [-6.73, 7.44, 24.79], [-5.38, 14.25, 25.21], [-8.29, 6.9, 25.37], [-0.29, 11.5, 25.47], [-4.1, 9.34, 25.43], [-1.31, 8.83, 25.82], [-0.02, 9.95, 26.08], [-2.93, 8.34, 26.25], [-5.66, 8.5, 7.0], [-8.59, 10.08, 7.63], [-9.63, 8.8, 7.14], [-6.95, 9.38, 7.47], [2.19, 3.83, 7.28], [0.08, 6.88, 7.49], [2.95, 6.31, 7.85], [1.68, 7.31, 8.1], [4.45, 6.42, 8.61], [-6.82, 9.33, 9.29], [2.66, 4.72, 8.59], [-6.88, 12.6, 9.29], [-8.33, 10.05, 9.44], [1.59, 7.73, 9.77], [4.46, 7.7, 9.79], [0.17, 2.43, 9.78], [1.47, 4.97, 9.91], [-5.64, 11.85, 10.22], [-9.63, 9.36, 10.31], [1.62, 6.41, 10.86], [4.44, 7.4, 11.46], [0.22, 6.51, 11.88], [3.02, 6.5, 11.86], [-5.93, 11.62, 11.95], [-9.7, 9.43, 12.03], [-6.89, 8.9, 12.33], [-5.61, 10.05, 12.6], [-5.61, 12.97, 12.99], [-8.42, 9.09, 13.15], [2.81, 6.17, 13.54], [1.53, 5.03, 13.81], [-6.89, 13.3, 14.11], [2.49, 7.74, 14.19], [0.22, 2.66, 14.29], [-8.2, 10.37, 14.31], [1.64, 3.56, 14.72], [-6.78, 10.3, 15.3], [-6.78, 13.24, 15.84], [-8.42, 7.97, 15.87], [-6.89, 8.77, 16.12], [3.02, 6.32, 16.4], [1.64, 3.87, 16.42], [-6.78, 11.62, 16.42], [0.22, 6.32, 16.44], [-9.7, 8.77, 16.73], [-5.61, 7.97, 16.97], [1.64, 5.5, 17.0], [1.64, 2.56, 17.54], [-6.78, 11.3, 18.12], [0.22, 2.63, 18.54], [-8.2, 10.41, 18.56], [-5.93, 7.74, 18.66], [1.53, 5.56, 18.73], [-6.89, 12.77, 19.04], [-5.61, 13.92, 19.31], [-5.61, 9.09, 19.69], [2.81, 5.22, 19.86], [-8.42, 10.05, 20.24], [-9.7, 8.9, 20.51], [-6.89, 9.45, 20.82], [2.5, 3.88, 20.91], [0.23, 6.52, 20.99], [3.04, 6.49, 21.02], [1.65, 7.42, 21.42], [4.46, 6.42, 22.01], [-6.77, 9.4, 22.55], [2.82, 4.1, 22.6], [-6.89, 12.67, 22.91], [-8.2, 10.21, 23.14], [-9.58, 7.75, 23.09], [-6.76, 7.77, 23.1], [0.22, 2.48, 23.1], [1.57, 4.87, 23.54], [-5.59, 11.87, 23.8], [-9.61, 9.37, 23.65], [1.58, 6.45, 24.28], [4.49, 7.36, 24.77], [0.17, 6.5, 25.19], [2.93, 6.75, 25.35], [-5.96, 11.56, 25.5], [-9.75, 9.35, 25.41], [-6.88, 8.89, 25.77], [-5.59, 9.98, 26.08], [-8.5, 8.46, 26.25], [-0.04, 0.75, 7.0], [-2.97, 2.34, 7.63], [1.6, 8.8, 7.14], [-1.34, 1.63, 7.47], [-3.43, 3.83, 7.28], [-5.53, 6.88, 7.49], [-2.66, 6.31, 7.85], [-3.93, 7.31, 8.1], [-1.16, 6.42, 8.61], [-1.21, 1.58, 9.29], [-2.96, 4.72, 8.59], [-1.27, 4.86, 9.29], [-2.72, 2.3, 9.44], [-4.03, 7.73, 9.77], [-1.15, 7.7, 9.79], [0.17, 10.17, 9.78], [-4.15, 4.97, 9.91], [-0.03, 4.11, 10.22], [1.6, 9.36, 10.31], [-4.0, 6.41, 10.86], [-1.17, 7.4, 11.46], [-5.39, 6.51, 11.88], [-2.6, 6.5, 11.86], [-0.32, 3.87, 11.95], [1.53, 9.43, 12.03], [-1.28, 1.16, 12.33], [-0.0, 2.3, 12.6], [-0.0, 5.22, 12.99], [2.81, 9.09, 13.15], [-2.81, 6.17, 13.54], [-4.08, 5.03, 13.81], [-1.28, 5.56, 14.11], [-3.12, 7.74, 14.19], [0.22, 10.41, 14.29], [-2.59, 2.63, 14.31], [-3.97, 3.56, 14.72], [-1.17, 2.56, 15.3], [-1.17, 5.5, 15.84], [2.81, 7.97, 15.87], [-1.28, 1.03, 16.12], [-2.59, 6.32, 16.4], [-3.97, 3.87, 16.42], [-1.16, 3.87, 16.42], [-5.4, 6.32, 16.44], [1.53, 8.77, 16.73], [-0.0, 0.22, 16.97], [-3.97, 5.5, 17.0], [1.64, 10.3, 17.54], [-1.17, 3.56, 18.12], [0.22, 10.37, 18.54], [-2.59, 2.66, 18.56], [5.3, 7.74, 18.66], [-4.08, 5.56, 18.73], [-1.28, 5.03, 19.04], [-0.0, 6.17, 19.31], [-0.0, 1.35, 19.69], [-2.81, 5.22, 19.86], [-2.81, 2.3, 20.24], [1.53, 8.9, 20.51], [-1.28, 1.68, 20.81], [-3.11, 3.88, 20.91], [-5.39, 6.52, 20.99], [-2.58, 6.5, 21.01], [-3.97, 7.42, 21.42], [-1.16, 6.43, 22.0], [-1.17, 1.63, 22.54], [-2.8, 4.1, 22.61], [-1.27, 4.92, 22.87], [-2.6, 2.44, 23.12], [1.64, 7.73, 23.1], [4.46, 7.74, 23.09], [0.22, 10.23, 23.15], [-4.05, 4.89, 23.52], [-0.01, 4.09, 23.75], [1.61, 9.36, 23.68], [-3.99, 6.45, 24.29], [-1.13, 7.45, 24.77], [-5.4, 6.54, 25.21], [-2.66, 6.82, 25.33], [-0.39, 3.73, 25.38], [1.48, 9.27, 25.43], [-1.32, 1.06, 25.7], [-0.07, 2.19, 26.0], [2.71, 8.35, 26.23], [-4.05, 3.68, 37.83], [-5.92, 4.97, 35.46], [-4.05, 3.68, 33.11], [-5.86, 4.59, 30.69], [-3.07, 4.45, 28.33], [-4.52, 6.91, 37.83], [-6.39, 8.19, 35.46], [-4.52, 6.91, 33.11], [-6.25, 7.65, 30.5], [-5.77, 5.31, 26.91], [-1.24, 7.56, 37.83], [-3.11, 8.84, 35.46], [-1.24, 7.56, 33.11], [-2.29, 9.36, 30.39], [-3.79, 7.42, 28.62], [-1.71, 10.78, 37.83], [-3.58, 12.07, 35.46], [-1.71, 10.78, 33.11], [-3.73, 12.03, 30.85], [0.25, 10.17, 28.7], [-7.79, 6.26, 37.83], [-9.66, 7.55, 35.46], [-7.79, 6.27, 33.11], [-10.84, 7.3, 30.47], [-2.58, 13.28, 28.47], [-8.26, 9.49, 37.83], [1.1, 3.03, 35.46], [-8.26, 9.49, 33.11], [1.23, 3.04, 30.97], [-8.62, 8.57, 28.91], [-4.98, 10.14, 37.83], [-6.86, 11.42, 35.46], [-4.99, 10.14, 33.11], [-6.92, 10.98, 30.85], [-5.16, 10.11, 28.72], [-5.45, 13.36, 37.83], [3.9, 6.9, 35.46], [-5.45, 13.36, 33.11], [-7.25, 13.22, 29.1], [-5.15, 13.06, 26.99], [-0.31, 1.1, 37.83], [-2.18, 2.39, 35.46], [-0.31, 1.1, 33.11], [-2.29, 2.6, 30.82], [-0.19, 2.22, 28.62], [-0.77, 4.33, 37.83], [-2.65, 5.61, 35.46], [-0.78, 4.33, 33.11], [-2.22, 5.97, 30.78], [-0.65, 5.28, 26.76], [2.5, 4.97, 37.83], [0.63, 6.26, 35.46], [2.5, 4.97, 33.11], [0.75, 5.43, 29.3], [3.03, 4.38, 26.3], [2.03, 8.2, 37.83], [0.16, 9.48, 35.46], [2.03, 8.2, 33.11], [0.48, 7.98, 30.67], [2.81, 8.13, 28.83]], "largest_force_eV_per_A": 0.041}, "notes_on_the_results": {"known_limit": "Against measurements of liquid metals on crystals with a gap, this method's works of separation did worse than predicting no change. They are those of ideal, clean faces, and can be many times the measured ones, above all on diamond, SiC and nitrides. ", "warnings": ["Alone, the slab of Si₃N₄ has states deep in its gap, as a face that isn't fully reconstructed does. Its bare levels, the dipole and the work may therefore be far from a real surface's, and so may the line-up where the crystals hardly bond.", "The joined cell has rearranged, moving an atom of In in In by 2.6 Å, and another search could end elsewhere.", "The crystals have begun to react or mix, and the values include that. These atoms have lost at least half of their shortest bonds to their own crystal, and are bonded to the other: 2 In of In (from In to N).", "The calculated cell of In differs in shape from its measured one by over 5%, so the fit and the strains may not be the real crystal's.", "In the joined cell, through much of the slab of In, some distances between neighbours have changed by about 0.4 Å beyond any strain, so it may no longer have the structure that is named."]}, "run_times": ["structure search with the learned potential PET-MAD and D3 (312 atoms): 1,250 s on 16 vCPUs (AMD EPYC).", "r²SCAN+rVV10 potentials and edges of a bulk crystal in our DFT code (28 atoms): 8 s on 16 vCPUs (AMD EPYC).", "HSE06 band edges of a bulk crystal in our DFT code (28 atoms): 12 s on 16 vCPUs (AMD EPYC).", "r²SCAN+rVV10 relaxation of a slab in our DFT code, 5 runs (60 to 312 atoms): 32 to 1,098 s each on 16 vCPUs (Intel Xeon).", "r²SCAN+rVV10 single point of a slab in our DFT code, 2 runs (312 atoms): 334 to 504 s each on 60 vCPUs (AMD EPYC, Intel Xeon).", "r²SCAN+rVV10 single point of a slab in our DFT code, 3 runs (60 to 252 atoms): 60 to 583 s each on 16 vCPUs (Intel Xeon)."]}